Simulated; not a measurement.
{"formula": "La12Ag5In", "space_group": "Immm", "property": "magnetic ground state among collinear orders", "method": {"name": "r²SCAN", "program": "dft", "known_error": "On metals with no moment on V to Ni or in an f shell in our tests, it told rightly whether a magnet has a net moment or is an antiferromagnet in 4 of 7, gave moments to 7 of 18 that have no magnetic order, and made weak magnets' moments several times too large. Its competing phases and elements may have used any of our builds. Put on one zero, their energies agreed within 0.13 meV per atom in nine of ten, but about one magnetic run in fifty ended in another state."}, "notes": ["The moments are spins alone, and a site's is that within a sphere whose radius is about 0.4 of its atom's shortest bond.", "A label such as La2 counts that element's sites, in the structure's order.", "The polarisation is averaged over about 0.1 eV."], "caution": "Some of these results are doubtful; see the notes after them.", "structure": {"cell": {"a": 10.288, "b": 10.424, "c": 10.767}, "sites": [["La", "8l", 0, 0.282, 0.3265], ["La", "8m", 0.1933, 0, 0.2453], ["La", "8n", 0.1747, 0.2713, 0], ["Ag", "2a", 0, 0, 0], ["Ag", "4e", 0.3586, 0, 0], ["Ag", "4j", 0.5, 0, 0.3697], ["In", "2c", 0.5, 0.5, 0]], "relaxed_in": "r²SCAN", "starting_structure": "a calculated one from the Alexandria database"}, "values": {"magnetic_order": "ferromagnetic", "kind_of_order_is_decided_in_this_method": false, "net_moment_μB_per_formula_unit": 1.24, "magnetisation_T": 0.025, "site_moments_μB": {"La2": 0.03, "La3": 0.07}, "spin_polarisation_at_fermi_level_percent": 0, "list_of_orders": [{"order": "parallel spins", "energy_meV_per_magnetic_atom": 0}, {"order": "no moments", "energy_meV_per_magnetic_atom": 1.0}]}, "ground_state": {"method": "r²SCAN", "program": "dft", "energy_above_hull_meV_per_atom": 38}, "notes_on_the_results": {"notes": ["By their coarse meshes of k-points, the list's energies can be several meV off.", "The magnetic order is undecided, since the lowest states are too close to rank with confidence. One of them has no moments, and the values are for another. DFT often gives a metal weak moments that the real one lacks, so this one's may not be real.", "This is the lowest state found from seven collinear starts. The list's distances and energies, per magnetic atom, are from rougher runs with fewer k-points, on the structure relaxed from parallel spins. With the full k-points, and relaxed only where that promised a gain, the best other state lies 1.0 meV per magnetic atom higher. Most of the moment lies outside the spheres of the atoms that count as magnetic, so these energies aren't couplings between those atoms' spins. The atoms that count as magnetic here are 1/3 of the La."]}}